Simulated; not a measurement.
{"formula": "Ca3NbO6", "space_group": "P2_1/c", "property": "phonon spectrum", "method": {"name": "harmonic phonons by finite displacements in r²SCAN", "program": "Our DFT code for the forces and phonopy 4.13 for the interpolation, with our own scripts for the force constants and sums", "known_error": "In our tests of r²SCAN, 11 of 136 crystals with a measured structure had an imaginary mode, and in 7 crystals whose lowest mode was at 20i to 73i cm⁻¹, VASP's lay within 9 cm⁻¹ of it."}, "notes": ["The force constants are from frozen waves at 8 distinct wavevectors, on a superlattice that is at least 11 Å across.", "The k-mesh stands for a supercell 45 Å across, and not the 48 or more that we aim at in a metal, to keep within our limits on one calculation's memory and time.", "The electrons are smeared by 0.15 eV, which weakens any anomaly that comes from the Fermi surface.", "The zone's boundary is listed only where a wave doubles the cell.", "The k-points can move a metal's low modes far: in our tests a denser mesh raised one by half in one metal, and made a large imaginary one real in another.", "The spectrum is that of this magnetic state, and weak moments that the real metal lacks could hide an instability.", "The dispersion's lines are in the reciprocal axes of the conventional cell, and run from Γ up to the wave that doubles the primitive cell. A point with * is interpolated, which is least sure for the lowest branches, and can make a real mode imaginary.", "A negative frequency is an imaginary one.", "Wavevectors q are in the reciprocal axes of the conventional cell.", "The remaining notes are on the crystal's structure and ground state.", "r²SCAN can give a metal moments that are too large, or that the real one lacks, and can choose the wrong order."], "caution": "Some of these results are doubtful; see the notes after them.", "structure": {"cell": {"a": 5.61, "b": 5.891, "c": 9.712, "beta": 124.28}, "sites": [["Ca", "2a", 0, 0, 0], ["Ca", "4e", 0.2161, 0.0605, 0.7385], ["Nb", "2d", 0.5, 0, 0.5], ["O", "4e", 0.1607, 0.1816, 0.4445], ["O", "4e", 0.2451, 0.7241, 0.4197], ["O", "4e", 0.4016, 0.0616, 0.2724]], "relaxed_in": "r²SCAN", "starting_structure": "a calculated one from the Materials Project"}, "values": {"has_imaginary_modes": true, "most_imaginary_frequency_cm-1": -286, "most_imaginary_at": "Γ", "highest_frequency_cm-1": 724, "optical_frequencies_at_gamma_cm-1": [-286, -265, -113, -98, 74, 98, 105, 125, 129, 135, 148, 159, 162, 162, 168, 188, 191, 193, 207, 212, 221, 230, 233, 236, 238, 252, 257, 266, 266, 276, 279, 280, 287, 296, 299, 324, 327, 345, 357, 364, 376, 402, 420, 425, 451, 460, 461, 468, 482, 488, 494, 510, 518, 526, 554, 695, 724], "frequencies_at_zone_boundary_cm-1": {"q = (1/2, 1/2, 1/2)": [-261, -261, -125, -125, 61, 61, 96, 96, 102, 102, 130, 130, 139, 139, 165, 165, 170, 170, 188, 188, 193, 193, 211, 211, 214, 214, 233, 233, 243, 243, 264, 264, 283, 283, 303, 303, 324, 324, 334, 334, 348, 348, 358, 358, 394, 394, 444, 444, 455, 455, 478, 478, 500, 500, 506, 506, 564, 564, 691, 691], "q = (1/2, 0, 1/2)": [-250, -250, -90, -90, 68, 68, 75, 75, 98, 98, 118, 118, 141, 141, 157, 157, 159, 159, 188, 188, 211, 211, 216, 216, 218, 218, 226, 226, 246, 246, 262, 262, 283, 283, 303, 303, 310, 310, 318, 318, 338, 338, 359, 359, 404, 404, 431, 431, 467, 467, 476, 476, 494, 494, 523, 523, 558, 558, 694, 694], "q = (0, 1/2, 0)": [-238, -238, -102, -102, 61, 61, 87, 87, 104, 104, 132, 132, 138, 138, 154, 154, 179, 179, 192, 192, 200, 200, 209, 209, 225, 225, 235, 235, 252, 252, 256, 256, 280, 280, 287, 287, 296, 296, 332, 332, 341, 341, 383, 383, 419, 419, 422, 422, 462, 462, 475, 475, 497, 497, 524, 524, 548, 548, 692, 692], "q = (1/2, 0, 0)": [-236, -226, -118, -83, 42, 54, 77, 85, 88, 108, 128, 134, 141, 141, 152, 159, 177, 178, 188, 200, 204, 205, 206, 214, 216, 221, 229, 236, 241, 245, 248, 270, 280, 294, 295, 300, 309, 316, 319, 324, 346, 347, 359, 365, 392, 399, 431, 443, 453, 462, 478, 482, 493, 497, 525, 533, 547, 556, 691, 693], "q = (0, 0, 1/2)": [-231, -231, -108, -108, 51, 51, 74, 74, 88, 88, 126, 126, 131, 131, 145, 145, 171, 171, 193, 193, 201, 201, 210, 210, 227, 227, 230, 230, 242, 242, 268, 268, 274, 274, 291, 291, 300, 300, 319, 319, 353, 353, 357, 357, 417, 417, 433, 433, 458, 458, 479, 479, 499, 499, 514, 514, 535, 535, 710, 710], "q = (0, 1/2, 1/2)": [-229, -229, -106, -106, 69, 69, 71, 71, 102, 102, 129, 129, 148, 148, 160, 160, 175, 175, 190, 190, 210, 210, 212, 212, 236, 236, 236, 236, 252, 252, 253, 253, 282, 282, 290, 290, 296, 296, 331, 331, 354, 354, 370, 370, 412, 412, 425, 425, 460, 460, 484, 484, 496, 496, 528, 528, 540, 540, 691, 691], "q = (1/2, 1/2, 0)": [-225, -225, -119, -119, 63, 63, 85, 85, 110, 110, 122, 122, 132, 132, 157, 157, 178, 178, 184, 184, 195, 195, 206, 206, 216, 216, 244, 244, 250, 250, 255, 255, 285, 285, 295, 295, 307, 307, 326, 326, 354, 354, 371, 371, 392, 392, 430, 430, 454, 454, 484, 484, 499, 499, 508, 508, 563, 563, 689, 689]}, "dispersion_cm-1": {"(ζ, 0, 0)": {"ζ = 0": [-286, -265, -113, -98, 0, 0, 0, 73, 98, 105, 125, 129, 135, 148, 159, 162, 162, 168, 188, 191, 193, 207, 212, 221, 230, 233, 236, 238, 252, 257, 266, 266, 276, 279, 280, 287, 296, 299, 324, 327, 345, 357, 364, 376, 402, 420, 425, 451, 460, 461, 468, 482, 488, 494, 510, 518, 526, 554, 695, 724], "ζ = 1/4*": [-256, -237, -113, -79, 51, 64, 73, 87, 99, 102, 105, 128, 132, 151, 152, 158, 176, 178, 179, 181, 188, 204, 208, 213, 216, 227, 236, 239, 245, 255, 255, 270, 277, 285, 289, 301, 303, 305, 319, 320, 340, 346, 359, 367, 401, 421, 430, 439, 457, 462, 473, 481, 495, 496, 520, 527, 528, 558, 695, 712], "ζ = 1/2": [-236, -226, -118, -83, 42, 54, 77, 85, 88, 108, 128, 134, 141, 141, 152, 159, 177, 178, 188, 200, 204, 205, 206, 214, 216, 221, 229, 236, 241, 245, 248, 270, 280, 294, 295, 300, 309, 316, 319, 324, 346, 347, 359, 365, 392, 399, 431, 443, 453, 462, 478, 482, 493, 497, 525, 533, 547, 556, 691, 693]}, "(0, ζ, 0)": {"ζ = 0": [-286, -265, -113, -98, 0, 0, 0, 73, 98, 105, 125, 129, 135, 148, 159, 162, 162, 168, 188, 191, 193, 207, 212, 221, 230, 233, 236, 238, 252, 257, 266, 266, 276, 279, 280, 287, 296, 299, 324, 327, 345, 357, 364, 376, 402, 420, 425, 451, 460, 461, 468, 482, 488, 494, 510, 518, 526, 554, 695, 724], "ζ = 1/4*": [-267, -251, -109, -94, 47, 55, 82, 91, 92, 104, 116, 131, 131, 138, 150, 156, 174, 176, 185, 198, 199, 209, 213, 220, 227, 229, 234, 236, 249, 252, 259, 271, 273, 280, 280, 289, 293, 296, 329, 330, 333, 356, 377, 378, 405, 421, 422, 442, 463, 464, 470, 479, 493, 495, 517, 520, 529, 557, 689, 713], "ζ = 1/2": [-238, -238, -102, -102, 61, 61, 87, 87, 104, 104, 132, 132, 138, 138, 154, 154, 179, 179, 192, 192, 200, 200, 209, 209, 225, 225, 235, 235, 252, 252, 256, 256, 280, 280, 287, 287, 296, 296, 332, 332, 341, 341, 383, 383, 419, 419, 422, 422, 462, 462, 475, 475, 497, 497, 524, 524, 548, 548, 692, 692]}, "(0, 0, ζ)": {"ζ = 0": [-286, -265, -113, -98, 0, 0, 0, 73, 98, 105, 125, 129, 135, 148, 159, 162, 162, 168, 188, 191, 193, 207, 212, 221, 230, 233, 236, 238, 252, 257, 266, 266, 276, 279, 280, 287, 296, 299, 324, 327, 345, 357, 364, 376, 402, 420, 425, 451, 460, 461, 468, 482, 488, 494, 510, 518, 526, 554, 695, 724], "ζ = 1/4*": [-264, -246, -112, -97, 33, 42, 56, 68, 84, 100, 107, 131, 142, 146, 149, 157, 159, 180, 191, 195, 198, 201, 208, 221, 225, 227, 230, 236, 245, 254, 267, 271, 271, 273, 290, 293, 297, 297, 322, 323, 348, 351, 364, 366, 414, 418, 422, 446, 459, 460, 472, 482, 494, 496, 511, 516, 528, 549, 699, 720], "ζ = 1/2": [-231, -231, -108, -108, 51, 51, 74, 74, 88, 88, 126, 126, 131, 131, 145, 145, 171, 171, 193, 193, 201, 201, 210, 210, 227, 227, 230, 230, 242, 242, 268, 268, 274, 274, 291, 291, 300, 300, 319, 319, 353, 353, 357, 357, 417, 417, 433, 433, 458, 458, 479, 479, 499, 499, 514, 514, 535, 535, 710, 710]}}, "density_of_states": {"bin_width_cm-1": 40, "percent_of_modes": [0, 5, 7, 7, 10, 11, 8, 9, 7, 3, 6, 5, 7, 4, 1, 0, 0, 3, 0], "percent_imaginary": 6.7}, "mean_frequency_cm-1": null, "zero_point_energy_meV_per_atom": null, "vibrational_entropy_J_per_K_mol_atoms": null, "isochoric_heat_capacity_J_per_K_mol_atoms": null}, "ground_state": {"method": "r²SCAN", "program": "our DFT code", "energy_above_hull_meV_per_atom": 104, "magnetic_order": "ferromagnetic", "kind_of_order_is_decided_in_this_method": false}, "notes_on_the_results": {"notes": ["The imaginary modes weren't calculated again with more k-points, although too few can make one where the bands are steep.", "There are imaginary modes at 8 of the 8 wavevectors that were calculated. The lowest calculated mode is 286i cm⁻¹ at Γ. It has 53% of its kinetic energy on Nb and 37% on O. O moves furthest. So in r²SCAN the crystal would distort at 0 K, but that functional can invent such a mode in a magnetic metal. In our test it gave a stable ferromagnet (hcp Co) a mode of about 250i cm⁻¹ in two codes, where PBEsol has a real one at 266 cm⁻¹.", "The sums over the modes don't count as values, since they need every mode to be real. With every imaginary mode, which is 6.7% of all, taken as a real one of the same size, the sums over the zone give a mean frequency of 290 cm⁻¹, a zero-point energy of 54.0 meV per atom, and at 298 K an entropy of 22.9 and a heat capacity of 20.7 J/(K·mol of atoms). The lowest gap in the spectrum runs from 566 to 687 cm⁻¹.", "It's calculated as a metal, without LO–TO splitting, so if the real crystal has a gap, the top of each band of modes may be too low.", "The forces are those of its calculated ferromagnetic order at 0 K.", "The remaining notes are on the crystal's structure and ground state.", "The magnetic order is undecided, since the lowest states are too close to rank with confidence.", "The crystal's carriers and moments are those of holes in its anions' p bands. A functional without exact exchange spreads such holes too far, and so can a hybrid on the same symmetric structure. A real crystal would probably trap them, on single anions or in bonds between two, and not be a magnetic metal."]}, "run_times": {"this_property": ["Our DFT code, r²SCAN single point, 146 runs (spin-polarised): from 30 s (20 atoms, 256 k-points) to 6.0 min (40 atoms, 128 k-points) on 16 vCPUs, summing to 7.4 h.", "phonopy, phonon spectrum and thermal properties from given force constants (20 atoms): 3 s on 4 vCPUs (AMD EPYC).", "phonopy, phonon density of states from given force constants (20 atoms): 2 s on 4 vCPUs (AMD EPYC).", "phonopy, phonon dispersion from given force constants (20 atoms): 2 s on 4 vCPUs (AMD EPYC).", "Together these used 118 vCPU-hours."]}}